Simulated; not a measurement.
{"step": "COOH* → CO2* + H*", "face": "Al₃Ti(110)", "about": "Part of a network of reactions for the thermal atomic layer deposition of Al3Ti on itself. The slab was cut from the crystal at rev-vdW-DF2's lattice (a = 3.833, c = 8.610 Å), and is 8.1 Å thick, with its lowest 57% of atoms held and Al outermost. In rev-vdW-DF2 it had the lowest surface energy of 23 endings of 9 low-index faces that aren't polar, each in its smallest cell, at chemical potentials midway between those of the film's equilibria with its two neighbouring solids. In rev-vdW-DF2's tests of this slab with Cl, CO and an adatom, a finer k-mesh than the energies' moved an energy of adsorption by up to 0.03 eV (1.9%), a wider cell (where the site was the same) by 0.007 eV (0.5%), and more held layers by 0.07 eV (4.5%), where the percentages are of those energies' mean size.", "method": "Plane-wave PAW DFT in our DFT code. rev-vdW-DF2 made the structures and vibrations, from starts that learned potentials proposed, and r²SCAN+rVV10, optB88-vdW and RPBE are single points on those structures. optB88-vdW is close kin to rev-vdW-DF2, so their agreement shows little, and RPBE has no dispersion, so it binds large fragments too weakly. A star marks what is adsorbed. Each fragment is alone in its cell on a clean face, where a film that grows is crowded and rough. Energies are electronic, with no zero-point energy unless they say so. The slab is Al66Ti18, with its lowest 48 atoms held, in a cell of 1.40 nm² by 25 Å, with a dipole correction. Its k-mesh is 2×2 shifted for structures and 3×3 shifted for energies, which are extrapolated from a Gaussian smearing of 0.2 eV. Each energy had a search for lower electronic states. rev-vdW-DF2's also tested for a magnet, and the other methods have spin only where it found one. Wavenumbers are with the slab held still, so by the reduced mass the stretch of a bond to one of its atoms is too low, by up to about half where that atom is much the lighter. Reactants and products are each at their lowest found, and apart, from runs that aren't among those timed here. Atoms count as bonded within 1.22 times the sum of their covalent radii plus 0.1 Å, and hollows of different stacking aren't told apart.", "search": "The learned potential PET-MAD began 18 scans and 40 guesses with the bonds half made, and refined the lowest, which it also tried at 24 other places. Another learned potential climbed from 32 copies of the lowest tops. DFT tried 2 of the lowest paths, and a lower one may exist. Moves between sites and conformers are taken to be faster than the step. One calculator jumped between all these structures, which is the likely cause of any warning on its trajectory's energy.", "known_errors": ["Against 15 barriers of small molecules on Ru, Rh, Ir and NiAl, derived from measurements (three are those of functionals that match molecular beams, one of them RPBE), the mean absolute error was 0.41 eV (46% of the mean size) in rev-vdW-DF2, 0.50 (55%) in r²SCAN+rVV10, 0.35 (39%) in optB88-vdW and 0.16 (18%) in RPBE. On average rev-vdW-DF2 put the 7 from the gas 0.56 eV (77%) too low, the 5 splittings on the surface 0.29 eV (31%) too low and the 3 recombinations 0.28 eV (22%) too high. In rev-vdW-DF2, 29 differences between them of over 0.2 eV (0.87 on average) were 58% off, and 86% had the right sign. So rev-vdW-DF2 missed our pass mark (0.2 eV and 25%, with differences under 50% off and 85% right in sign). RPBE met it. Trends between faces are barely tested. No measured case had a halogen, a precursor or a large ligand, or was on Mo or a silicide.", "A random 162 steps were searched again on PET-MAD alone, about three times as hard and from another seed. In rev-vdW-DF2 its top was over 0.1 eV lower (about 14% of a typical barrier) in 24, and that much higher in 11. Only 10 of the lower ones were converged saddles that lead to the products, and those were at most 0.5 eV lower.", "As a test of the program alone, VASP made r²SCAN+rVV10 single points on the same structures for 1099 steps of smaller fragments without spin. Its barriers differed from our DFT code's by a mean 0.004 eV (0.6% of their mean size), and by at most 0.03."], "outcome": "The top is a saddle that was converged on DFT's forces, with a negative curvature along its mode. DFT relaxations from its two sides gave the structures before and after it. Those could stop at 0.05 eV/Å, so either may be a shelf and no true minimum.", "top_above_the_reactants_eV": {"rev-vdW-DF2": 0.61, "r²SCAN+rVV10": 0.7, "optB88-vdW": 0.64, "RPBE": 0.96, "range": "0.35 eV, 48% of their mean size (0.09 eV without RPBE)"}, "reaction_energy_eV": {"rev-vdW-DF2": -0.42, "r²SCAN+rVV10": -0.34, "optB88-vdW": -0.43, "RPBE": -0.01, "range": "0.42 eV, 140% of their mean size (0.09 eV without RPBE)", "signs": "too near zero to tell"}, "rates": {"about": "By transition-state theory, at kT/h over the highest in free energy of the top and the two sides, with no tunnelling, diffusion or count of equivalent paths. Where two fragments meet, a constant is per site, and is to be multiplied by both coverages. The adsorbate's atoms vibrate harmonically on a rigid slab, with imaginary modes and those under 50 cm⁻¹ raised to that, which understates the entropy of what is loosely bound.", "°C": [200, 300, 400], "forward": {"rev-vdW-DF2_zero_point_change_to_the_top_eV": -0.24, "rev-vdW-DF2_prefactor_over_the_top_at_300_°C_per_s": "2.3e+12", "log10_rate_constant_per_s": {"rev-vdW-DF2": [8.4, 9.1, 9.7], "r²SCAN+rVV10": [7.4, 8.3, 9.0], "optB88-vdW": [8.0, 8.9, 9.4], "RPBE": [4.6, 6.0, 7.0], "range": [3.8, 3.1, 2.7], "range_without_RPBE": [1.0, 0.8, 0.7]}}, "backward": {"rev-vdW-DF2_zero_point_change_to_the_top_eV": -0.08, "rev-vdW-DF2_prefactor_over_the_top_at_300_°C_per_s": "8.5e+12", "log10_rate_constant_per_s": {"rev-vdW-DF2": [2.7, 4.6, 5.9], "r²SCAN+rVV10": [2.6, 4.5, 5.8], "optB88-vdW": [2.2, 4.2, 5.5], "RPBE": [3.3, 5.1, 6.3], "range": [1.1, 0.9, 0.8], "range_without_RPBE": [0.5, 0.4, 0.4]}}}, "in_rev-vdW-DF2": {"apart": {"COOH*": "O to 1 Al; C to 1 Al", "H*": "H to 2 Al and 1 Ti", "CO2*": "O to 1 Al (×2); C to 2 Al and 1 Ti"}, "along_the_path": {"before": {"eV_against_the_top_on_the_structures_mesh": -0.59, "parting_O3–H4_Å": 0.99, "bonded": "O to 2 Al; C to 2 Al and 1 Ti"}, "top": {"eV_against_the_top_on_the_structures_mesh": 0.0, "parting_O3–H4_Å": 1.39, "bonded": "O to 2 Al; C to 2 Al and 1 Ti"}, "after": {"eV_against_the_top_on_the_structures_mesh": -2.32, "parting_O3–H4_Å": 2.81, "bonded": "O to 3 Al; C to 1 Ti; H to 2 Al"}}, "at_the_top": {"bonds_to_the_slab_Å": {"O1–Al(s)": [1.91, 1.91], "C2–Ti(s)": [2.19], "C2–Al(s)": [2.42, 2.42]}, "own_bonds_Å": {"O1–C2": 1.46, "C2–O3": 1.26}, "bader_charge_e": -2.22, "bader_charges_e": {"O1": -1.4, "C2": 0.65, "O3": -1.08, "H4": -0.39}, "work_function_eV": {"clean": 4.3, "with_it": 4.52}, "d_band_centre_of_the_bonded_atoms_when_clean_eV": 1.23, "largest_move_of_a_slab_atom_Å": 0.2, "wavenumbers_cm-1": "1388i 133 150 294 330 346 506 626 730 761 960 1418", "structure_Å": "O1 0.00 0.00 1.20; C2 0.00 1.42 0.87; O3 0.00 2.15 1.89; H4 0.00 3.36 1.21; Al(s) -1.46 -0.32 0.03; Al(s) 1.46 -0.32 0.03; Ti(s) 0.00 1.97 -1.25"}}, "notes": ["Past the top further bonds part, to give CO* + H* + O*, so the path doesn't end at the equation's products, and any backward rate follows only from detailed balance."], "run_times": ["a search for a fragment's poses with the learned potential PET-MAD (88 atoms): 876 s on 16 vCPUs (Intel Xeon).", "a search for a step's saddles with the learned potential PET-MAD (88 atoms): 989 s on 16 vCPUs (AMD EPYC).", "rev-vdW-DF2 search for a saddle and its ends in our DFT code, with the learned potential PET-MAD choosing the steps (88 atoms): 523 s on 16 vCPUs (AMD EPYC).", "rev-vdW-DF2 relaxation of a slab in our DFT code (84 atoms): 22 s on 16 vCPUs (AMD EPYC).", "rev-vdW-DF2 single point on a slab in our DFT code, with a search for lower electronic states, 3 runs (84 to 88 atoms): 16 to 228 s each on 16 vCPUs (AMD EPYC).", "r²SCAN+rVV10 single point on a slab in our DFT code, with a search for lower electronic states, 2 runs (84 to 88 atoms): 87 to 104 s each on 16 vCPUs (AMD EPYC).", "optB88-vdW single point on a slab in our DFT code, with a search for lower electronic states, 2 runs (84 to 88 atoms): 23 to 35 s each on 16 vCPUs (AMD EPYC).", "RPBE single point on a slab in our DFT code, with a search for lower electronic states, 2 runs (84 to 88 atoms): 21 to 38 s each on 16 vCPUs (AMD EPYC).", "searches for saddles and their ends with a learned potential, and not DFT (88 atoms): 14 s on one shared H100.", "rev-vdW-DF2 force constants of an adsorbate by finite differences in our DFT code (88 atoms): 274 s on 16 vCPUs (AMD EPYC)."]}